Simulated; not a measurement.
{"formula": "AgMnPuO6", "space_group": "P-31c", "property": "relaxed structure and formation energy", "method": {"name": "r²SCAN+U (U = 1.7 eV on Mn and 1 eV on Pu)", "program": "dft", "known_error": "On 18 oxides and halides of Np and Pu in our tests, each left out of the fit of its elements' energies, it missed measured formation enthalpies by 0.04 eV per atom on average, but, partly against estimated enthalpies, it put some halides 0.05 to 0.27 too low."}, "notes": ["A learned potential took the relaxation's first steps, and DFT finished it. No distortion of lower symmetry was looked for, except any that an order of spins or orbitals brings, so the crystal may be unstable against one.", "The values with spin–orbit coupling rest on a further run, with no atom moved and the spins started along c. All the others leave it out.", "The hull is built from a list of measured and predicted phases of these elements, in the same method. Most of those were relaxed by a learned potential and then loosely by DFT, which in a few left the potential's cell as it was.", "The energies of the metals with a U, and of O₂, F₂ and Cl₂, each have a shift that is fitted to measured formation enthalpies.", "The density takes Pu's mass number as 244.", "The formation energy is relative to fcc Ag, Mn's fitted energy, Pu's fitted energy and O₂'s fitted energy.", "Our list of phases has no other structure of this formula, so none was compared.", "The moments on plutonium are the spins alone, without the orbital moment, which opposes the spin and is usually as large or larger. The real moments on plutonium, and their order, may be quite different, or they may vanish.", "Plutonium has no stable isotope, so this crystal is radioactive.", "Its two gaps alone don't show whether spin–orbit coupling has inverted the bands.", "The formation energy isn't corrected for spin–orbit coupling.", "In our tests on oxides, the gap in r²SCAN with a U missed measured ones by 0.5 eV on average, and was about as often too wide as too narrow.", "With spin–orbit coupling a gap in r²SCAN+U is usually too narrow, unless the bands are inverted, so it needn't be nearer the real one than the gap without.", "r²SCAN+U can choose the wrong magnetic order, or give one to a crystal that really has none."], "caution": "Some of these results are doubtful; see the notes after them.", "structure": {"cell": {"a": 5.213, "c": 9.813}, "sites": [["Ag", "2b", 0, 0, 0], ["Mn", "2c", "1/3", "2/3", 0.25], ["Pu", "2d", "2/3", "1/3", 0.25], ["O", "12i", 0.0157, 0.3716, 0.144]], "relaxed_in": "r²SCAN+U (U = 1.7 eV on Mn and 1 eV on Pu)", "before_relaxation": {"source": "a calculated one from the Alexandria database", "space_group": "P-31c", "cell": {"a": 5.283, "c": 9.99}, "sites": [["Ag", "2b", 0, 0, 0], ["Mn", "2c", "1/3", "2/3", 0.25], ["Pu", "2d", "2/3", "1/3", 0.25], ["O", "12i", 0.0114, 0.3693, 0.1444]]}}, "values": {"formation_energy_eV_per_atom": -1.701, "energy_above_hull_meV_per_atom": 166, "band_gap_eV": 0.37, "gap_is_direct": false, "least_direct_gap_eV": 0.39, "density_g_per_cm3": 7.23, "volume_Å3_per_atom": 12.83, "magnetic_order": "ferromagnetic", "kind_of_order_is_decided_in_this_method": true, "net_moment_μB_per_formula_unit": 4.0, "band_gap_with_spin_orbit_eV": 0.16, "dimensions_of_bonding": 3, "is_polar": false, "nearest_neighbours_Å": {"Mn–O": 1.91, "Pu–O": 2.02, "Ag–O": 2.37}, "neighbours": {"Ag": "6 O at 2.37 Å [AgO₆ octahedron]", "Mn": "6 O at 1.91 Å [MnO₆ octahedron, angles 83 to 93°]", "Pu": "6 O at 2.02 Å [PuO₆ octahedron, angles 77 to 96°]", "O": "1 Mn at 1.91 Å, 1 Pu at 2.02 Å and 1 Ag at 2.37 Å"}, "shortest_distances_of_other_pairs_Å": {"Mn–Pu": 3.01, "Ag–Mn": 3.88, "Ag–Pu": 3.88}, "lowest_mixture_of_other_formulas": [{"formula": "MnO2", "space_group": "P4_2/mnm", "share_of_atoms": 0.333, "formation_energy_eV_per_atom": -1.836, "structure_is_from": "the Materials Project"}, {"formula": "PuO2", "space_group": "Fm-3m", "share_of_atoms": 0.333, "formation_energy_eV_per_atom": -3.613, "structure_is_from": "the Materials Project"}, {"formula": "AgO", "space_group": "P2_1/c", "share_of_atoms": 0.222, "formation_energy_eV_per_atom": -0.23, "structure_is_from": "the Materials Project"}, {"formula": "O2", "share_of_atoms": 0.111}], "energy_above_that_mixture_meV_per_atom": 166}, "notes_on_the_results": {"notes": ["Through its 6 O, Ag shares corners with 6 Mn and 6 Pu. Through its 6 O, Mn shares edges with 3 Pu, and corners with 6 Ag. Through its 6 O, Pu shares edges with 3 Mn, and corners with 6 Ag.", "Occupations of the d and f shells' natural orbitals, out of 1 for each spin, with U = 1.7 eV on Mn and 1 eV on Pu: Mn, majority 0.99 × 2, 0.98, 0.51 × 2 and minority 0.31 × 2, 0.15 × 2, 0.12; Pu, majority 0.99, 0.55 × 2, 0.52, 0.30, 0.22 × 2 and minority 0.36, 0.30 × 2, 0.17, 0.16 × 2, 0.02. These 5f orbitals are found without spin–orbit coupling, which would mix them, so the real states are combinations of them.", "The electrons with a U may settle in several states, and this is the lowest that a search found in this cell.", "The band gap is indirect, from Γ to a point near k = (0.06, 0.05, 0.12). At their nearest, the two edges' k-points lie 0.15 Å⁻¹ apart. Both edges of the gap belong to the majority spin. The least direct gap within one spin lies at a point near k = (0.03, 0.01, 0.04). Here k is in the reciprocal axes of the conventional cell."]}, "run_times": {"relaxation_and_ground_state": ["The learned potential PET-OMat, first guess at the structure, which DFT may not use (18 atoms): 7 s on 4 vCPUs (AMD EPYC).", "r²SCAN+U single point, 29 runs (18 atoms): from 27 s (75 k-points, light settings) to 3.0 min (48 k-points, spin-polarised) on 4 vCPUs (Intel Xeon), summing to 34 min.", "r²SCAN+U single point, 16 runs (spin-polarised): from 24 s (18 atoms, 196 k-points) to 2.3 min (72 atoms, 24 k-points, light settings) on 16 vCPUs (Intel Xeon), summing to 15 min.", "r²SCAN+U search for the lowest filling of the orbitals, 2 runs (18 atoms, 12 k-points, spin-polarised, light settings): 25 s to 4.1 min each on 4 vCPUs (Intel Xeon).", "r²SCAN+U relaxation (18 atoms, 108 k-points, spin-polarised, 5 steps): 78 s on 16 vCPUs (Intel Xeon).", "r²SCAN+U single point with band energies, 6 runs (18 atoms, spin-polarised): from 29 s to 47 s (both of those: 196 k-points, bands at 21 k-points) on 16 vCPUs (Intel Xeon), summing to 3.7 min.", "r²SCAN+U+SOC single point with band energies, 2 runs (18 atoms, 75 k-points): 3.4 min (bands at 16 k-points) and 5.1 min (with a search for the band edges over many further k-points) on 16 vCPUs (Intel Xeon).", "Together these used 10 vCPU-hours."]}}